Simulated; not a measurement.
{"formula": "Sc6AlAs2Se3", "space_group": "C2/m", "property": "Bader charges", "method": {"name": "r²SCAN, with Bader's analysis of the density", "program": "our DFT code", "known_error": "In our tests on over 100 crystals, our DFT code's and VASP's mean charges of an element differed by 0.01 e in the median, and by about 0.3 e at most, in perchlorates, where our DFT code's match a calculation with all the electrons."}, "notes": ["Sites are numbered by element in the order of the structure's list, and are given only where an element's atoms differ by 0.05 e or more.", "A Bader charge is not an oxidation state: in a salt it's usually smaller, and in an alloy it also counts how the atoms share the space.", "Our own script averages the atoms' charges, and gives any maximum of the density on a bond between two like atoms of a non-metal or metalloid to those atoms.", "Electrons between the atoms, as in an electride, count as an atom's unless the density has a maximum there."], "values": {"mean_charges_e": {"Sc": 1.58, "Al": -1.52, "As": -1.8, "Se": -1.45}, "charges_of_unlike_sites_e": {"Sc1": 1.57, "Sc2": 1.66, "Sc3": 1.5}, "mean_basin_volumes_Å3": {"Sc": 11.7, "Al": 30.4, "As": 30.0, "Se": 29.8}}, "structure": {"cell": {"a": 17.07, "b": 3.821, "c": 7.907, "beta": 104.04}, "sites": [["Sc", "4i", 0.1658, 0, 0.0899], ["Sc", "4i", 0.1715, 0, 0.575], ["Sc", "4i", 0.4987, 0, 0.7459], ["Al", "2a", 0, 0, 0], ["As", "4i", 0.3337, 0, 0.6666], ["Se", "2c", 0, 0, 0.5], ["Se", "4i", 0.3319, 0, 0.1695]], "relaxed_in": "r²SCAN", "starting_structure": "a calculated one from the Alexandria database"}, "ground_state": {"method": "r²SCAN", "program": "our DFT code", "energy_above_hull_meV_per_atom": 78, "magnetic_order": "none"}, "run_times": {"this_property": ["Our DFT code, r²SCAN single point with Bader charges (12 atoms, 405 k-points): 17 s on 16 vCPUs (AMD EPYC)."]}}